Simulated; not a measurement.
{"formula": "YCrWO6", "space_group": "P-31c", "property": "relaxed structure and formation energy", "method": {"name": "r²SCAN+U (U = 1 eV on Cr and 3 eV on W)", "program": "dft", "known_error": "On oxides and halides with a U in our tests, it missed measured formation enthalpies by 0.03 eV per atom and volumes by 1% on average. Its competing phases and elements may have used any of our builds. Put on one zero, their energies agreed within 0.13 meV per atom in nine of ten, but about one magnetic run in fifty ended in another state."}, "notes": ["A learned potential took the relaxation's first steps, and DFT finished it. No distortion of lower symmetry was looked for, except any that an order of spins or orbitals brings, so the crystal may be unstable against one.", "The values with spin–orbit coupling rest on a further run, with no atom moved and the spins started along c. All the others leave it out.", "The hull is built from a list of measured and predicted phases of these elements, in the same method. Most of those were relaxed by a learned potential and then loosely by DFT, which in a few left the potential's cell as it was.", "The energies of the metals with a U, and of O₂, F₂ and Cl₂, each have a shift that is fitted to measured formation enthalpies.", "The formation energy is relative to hcp Y (ferromagnetic in r²SCAN, unlike the real metal; the moments lower that metal by about 40 meV per Y atom), Cr's fitted energy, W's fitted energy and O₂'s fitted energy.", "The formation energy isn't corrected for spin–orbit coupling.", "In our tests on oxides, the gap in r²SCAN with a U missed measured ones by 0.5 eV on average, and was about as often too wide as too narrow.", "With spin–orbit coupling a gap in r²SCAN+U is usually too narrow, so it needn't be nearer the real one than the gap without.", "r²SCAN+U can choose the wrong magnetic order, or give one to a crystal that really has none."], "caution": "Some of these results are doubtful; see the notes after them.", "values": {"formation_energy_eV_per_atom": -2.802, "energy_above_hull_meV_per_atom": 36, "band_gap_eV": 2.62, "gap_is_direct": false, "least_direct_gap_eV": 2.69, "density_g_per_cm3": 6.38, "volume_Å3_per_atom": 12.17, "magnetic_order": "ferromagnetic", "kind_of_order_is_decided_in_this_method": false, "net_moment_μB_per_formula_unit": 3.0, "band_gap_with_spin_orbit_eV": 2.5, "dimensions_of_bonding": 3, "is_polar": false, "nearest_neighbours_Å": {"W–O": 1.92, "Cr–O": 1.98, "Y–O": 2.29}, "neighbours": {"Y": "6 O at 2.29 Å [YO₆ octahedron]", "Cr": "6 O at 1.98 Å [CrO₆ octahedron, angles 80 to 94°]", "W": "6 O at 1.92 Å [WO₆ octahedron, angles 84 to 92°]", "O": "1 W at 1.92 Å, 1 Cr at 1.98 Å (W–O–Cr 98°) and 1 Y at 2.29 Å"}, "shortest_distances_of_other_pairs_Å": {"Cr–W": 2.94, "Y–Cr": 3.82, "Y–W": 3.82}, "lowest_mixture_of_other_formulas": [{"formula": "Cr2WO6", "space_group": "P4_2/mnm", "share_of_atoms": 0.5, "formation_energy_eV_per_atom": -2.315, "structure_is_from": "the Materials Project"}, {"formula": "Y2WO6", "space_group": "P2/c", "share_of_atoms": 0.5, "formation_energy_eV_per_atom": -3.321, "structure_is_from": "the Materials Project"}], "energy_above_that_mixture_meV_per_atom": 16}, "structure": {"cell": {"a": 5.1, "c": 9.722}, "sites": [["Y", "2b", 0, 0, 0], ["Cr", "2c", "1/3", "2/3", 0.25], ["W", "2d", "2/3", "1/3", 0.25], ["O", "12i", 0.0096, 0.3655, 0.6404]], "relaxed_in": "r²SCAN+U (U = 1 eV on Cr and 3 eV on W)", "before_relaxation": {"source": "a calculated one from the Open Quantum Materials Database", "space_group": "P-31c", "cell": {"a": 5.129, "c": 9.642}, "sites": [["Y", "2b", 0, 0, 0], ["Cr", "2c", "1/3", "2/3", 0.25], ["W", "2d", "2/3", "1/3", 0.25], ["O", "12i", 0.0094, 0.3655, 0.6383]]}}, "notes_on_the_results": {"notes": ["Through its 6 O, Y shares corners with 6 Cr and 6 W. Through its 6 O, Cr shares edges with 3 W, and corners with 6 Y. Through its 6 O, W shares edges with 3 Cr, and corners with 6 Y.", "The crystal lies 36 meV per atom above another structure of this formula, one from OQMD in space group Pna2_1. That structure has a formation energy of −2.838 eV per atom and 11.5 Å³ per atom, and is listed with 36 atoms in its primitive cell. On its own mesh of k-points, that structure's gap is 2.5 eV in r²SCAN+U (a full calculation may find another magnetic order, and a gap that differs by about 1 eV).", "The magnetic order is undecided, since the lowest states are too close to rank with confidence.", "The gap depends on the order: in r²SCAN+U and on the same k-points, another state, with opposed spins and no net moment, has a gap that is 0.13 eV wider.", "Occupations of the d shells' natural orbitals, out of 1 for each spin, with U = 1 eV on Cr and 3 eV on W: Cr, majority 0.98 × 3, 0.30 × 2 and minority 0.24 × 2, 0.09 × 3; W, majority 0.40 × 2, 0.33 × 3 and minority 0.40 × 2, 0.32 × 2, 0.31.", "The band gap is indirect, from a point near k = (0.55, −0.27, 0.43) to Γ. Both edges of the gap belong to the majority spin. The least direct gap within one spin lies at Γ. Here k is in the reciprocal axes of the conventional cell."]}, "run_times": {"relaxation_and_ground_state": ["The learned potential PET-OMat, first guess at the structure, which DFT may not use (18 atoms): 9 s on 4 vCPUs (AMD EPYC).", "r²SCAN+U single point, 6 runs (18 atoms): from 8 s (48 k-points, light settings) to 16 s (96 k-points, spin-polarised, light settings) on 4 vCPUs (AMD EPYC), summing to 74 s.", "r²SCAN+U single point, 6 runs (spin-polarised): from 11 s (36 atoms, 24 k-points, light settings) to 23 s (36 atoms, 48 k-points, light settings) on 16 vCPUs (AMD EPYC), summing to 88 s.", "r²SCAN+U relaxation (18 atoms, 48 k-points, spin-polarised, 6 steps): 11 s on 16 vCPUs (AMD EPYC).", "r²SCAN+U single point with band energies, 2 runs (18 atoms, 256 k-points, spin-polarised): 12 s (bands at 15 k-points) and 17 s (bands at 52 k-points) on 16 vCPUs (AMD EPYC).", "r²SCAN+U single point with band energies (18 atoms, 32 k-points, bands at 13 k-points, spin-polarised): 17 s on 4 vCPUs (AMD EPYC).", "r²SCAN+U+SOC single point with band energies, 2 runs (18 atoms, 32 k-points): 12 s (with a search for the band edges over many further k-points) and 15 s (bands at 13 k-points) on 16 vCPUs (AMD EPYC).", "Together these used 48 vCPU-minutes."]}}